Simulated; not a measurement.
{"material": "Cmce Ga(100) on Cmcm SrSn(010)", "family": "joints between two conductors", "design": {"substrate": "SrSn", "film": "Ga", "fit": 1}, "method": "One abrupt interface between two stoichiometric slabs in vacuum, at 0 K, with the film strained to the substrate. Indices are on the axes of each space group's standard setting. Each crystal was relaxed beforehand in r²SCAN+rVV10 in VASP. The learned potential PET-MAD ranked its faces and endings, and with D3 chose the arrangement, and but for magnetic metals and some other magnets set the film's thinning and inner displacements and each slab's far face, which DFT holds as they are. r²SCAN+rVV10 in our DFT code (PAW, 480 eV, dipole correction) relaxed up to 6 Å on each side of the interface, and the same atoms of each slab alone, for up to three pairs of endings. The values are those of the pair with the highest work of separation less the cost of its two cuts, which is the potential's less what the bare slabs gain in DFT.", "check_against_measurements": {"summary": "The works were compared with published values for 30 pairs. The 6 pairs of solid elements, whose values rest on estimated surface energies, were 0.27 J/m² off (root mean square), but the 24 of a metal on a carbide, nitride or boride, mostly measured as liquid drops and then raised by 28% (the median by which the solid metals' calculated surface energies exceed their liquids' measured surface tensions), were 1.3 J/m² too high on average, and their differences hardly beat predicting none (1.15 against 1.26 J/m²). The work functions of 41 faces, nearly all of elements, were 0.31 eV off, and 0.11 eV too low on average. Works between other compounds, and the distance, are unchecked. About a fifth of the library was added after this comparison: most of its magnets, ordered alloys and semimetals, every crystal of over 24 atoms, and those with Pr, Nd or a noble gas.", "properties": {"work of separation": {"bar": "missed, with an error in a change of 1.18 J/m², against a bar of 0.45 and 1.44 for predicting no change", "least_change_taken_as_resolved": "1.45 J/m²"}, "contact potential": {"bar": "missed, with an error in a change of 0.41 eV, against a bar of 0.30 and 0.82 for predicting no change", "least_change_taken_as_resolved": "0.45 eV"}}}, "warnings": ["Nothing tests how far the two crystals would react in time, or whether this interface could be grown. Other faces, endings or oxygen contents can give very different values."], "substrate": {"formula": "SrSn", "space_group": "Cmcm", "lattice_lengths_A": [5.071, 12.067, 4.5], "face": "(010)", "cells_in_the_ending": 1, "outer_planes_before_relaxing": "Sr, Sn at 0.7 Å, Sn at 2.6 Å", "on_the_relaxed_bare_face": "each element's outermost atom lies at a depth of 0.0 Å for Sr and 0.6 Å for Sn", "bare_work_function_eV": 2.08}, "film": {"formula": "Ga", "space_group": "Cmce", "lattice_lengths_A": [4.465, 7.564, 4.483], "face": "(100)", "cells_in_the_ending": 1, "outer_planes_before_relaxing": "Ga₄, Ga₄ at 2.2 Å", "note": "The lattice lengths are the unstrained crystal's, and the bare levels the strained film's.", "bare_work_function_eV": 4.48}, "fit": "2 cells of Ga(100) on 3 of SrSn(010), with [001] along [001], in 68.4 Å² and 72 atoms; the film is strained by +0.6% and +0.4% in the plane and −0.4% along its normal", "values": {"work_of_separation_J_per_m2": 1.11, "shortest_distance_across_A": 2.99, "contact_potential_eV": 2.4}, "standard_errors": {}, "definitions": {"work_of_separation_J_per_m2": "The energy to part the interface into two relaxed slabs, with the film still strained.", "shortest_distance_across_A": "The shortest distance between an atom of the substrate and one of the film.", "contact_potential_eV": "The film's work function less the substrate's, on the bare faces that join."}, "search": ["the learned potential PET-MAD, with D3's dispersion, relaxed 32 placings, and has a work of separation of 1.09 J/m² for this one", "SrSn ends, before relaxing and in one cell of its face, in Sr, Sn at 0.7 Å, Sn at 2.6 Å", "Ga ends, before relaxing and in one cell of its face, in Ga₄, Ga₄ at 2.2 Å"], "other_endings": [], "bonding": "shortest distance across 2.99 Å (Ga–Sr, the film's atom first); contacts within 1.17 times their covalent radii and 0.7 Å of both atoms' shortest: Ga–Sr 17.5 per nm² at 2.99–3.63 Å", "structure": {"cell_A": [[4.5, 0.0, 0.0], [0.0, 15.212, 0.0], [0.0, 0.0, 36.0]], "symbols": "Sr Sn Sn Sr Sr Sn Sn Sr Sr Sn Sn Sr Sr Sn Sn Sr Sr Sn Sn Sr Sr Sn Sn Sr Ga Ga Ga Ga Ga Ga Ga Ga Ga Ga Ga Ga Ga Ga Ga Ga Ga Ga Ga Ga Ga Ga Ga Ga Ga Ga Ga Ga Ga Ga Ga Ga Ga Ga Ga Ga Ga Ga Ga Ga Ga Ga Ga Ga Ga Ga Ga Ga", "substrate_atoms": 24, "positions_from_the_learned_potential_A": [[1.13, 2.54, 6.56], [3.37, 5.07, 7.07], [1.13, 0.0, 9.03], [3.37, 2.54, 9.74], [1.12, 15.19, 12.48], [3.37, 2.54, 13.08], [1.12, 2.55, 14.98], [3.39, 5.07, 15.7], [1.13, 7.61, 6.56], [3.37, 10.14, 7.07], [1.13, 5.07, 9.03], [3.37, 7.61, 9.74], [1.13, 5.11, 12.48], [3.37, 7.67, 13.15], [1.13, 7.6, 15.06], [3.38, 10.15, 15.92], [1.13, 12.68, 6.56], [3.37, 0.0, 7.07], [1.13, 10.14, 9.03], [3.37, 12.68, 9.74], [1.12, 10.15, 12.51], [3.37, 12.62, 13.16], [1.12, 12.72, 15.07], [3.35, 0.03, 15.7], [0.93, 5.11, 29.44], [1.36, 0.03, 29.43], [3.18, 3.83, 29.43], [3.61, 1.31, 29.43], [0.7, 1.42, 27.19], [1.59, 3.74, 27.19], [2.95, 15.14, 27.18], [3.84, 5.22, 27.19], [0.78, 5.19, 24.98], [1.51, 15.18, 24.98], [3.03, 3.77, 24.97], [3.76, 1.38, 24.98], [0.85, 1.38, 22.82], [1.44, 3.78, 22.82], [3.09, 15.15, 22.82], [3.7, 5.22, 22.82], [0.76, 5.25, 20.66], [1.53, 15.12, 20.67], [2.91, 3.7, 20.68], [3.88, 1.45, 20.66], [0.94, 1.32, 18.25], [1.33, 3.82, 18.27], [3.17, 0.02, 18.67], [3.6, 5.13, 18.68], [0.93, 12.72, 29.44], [1.36, 7.63, 29.43], [3.18, 11.44, 29.43], [3.61, 8.92, 29.43], [0.7, 9.02, 27.19], [1.59, 11.34, 27.19], [2.95, 7.53, 27.18], [3.84, 12.82, 27.19], [0.78, 12.8, 24.98], [1.51, 7.57, 24.98], [3.03, 11.37, 24.97], [3.76, 8.99, 24.98], [0.82, 8.99, 22.75], [1.47, 11.38, 22.75], [3.06, 7.61, 22.76], [3.74, 12.76, 22.76], [0.73, 12.76, 20.43], [1.59, 7.61, 20.45], [2.96, 11.34, 20.56], [3.85, 9.02, 20.54], [1.03, 8.83, 17.93], [1.23, 11.54, 17.88], [3.25, 7.62, 18.31], [3.5, 12.74, 18.32]], "relaxed_positions_A": [[1.13, 2.54, 6.56], [3.37, 5.07, 7.07], [1.13, 0.0, 9.03], [3.37, 2.54, 9.74], [1.13, 15.19, 12.5], [3.38, 2.54, 13.08], [1.13, 2.55, 14.99], [3.39, 5.08, 15.72], [1.13, 7.61, 6.56], [3.37, 10.14, 7.07], [1.13, 5.07, 9.03], [3.37, 7.61, 9.74], [1.13, 5.11, 12.5], [3.38, 7.66, 13.14], [1.13, 7.62, 15.07], [3.38, 10.16, 15.96], [1.13, 12.68, 6.56], [3.37, 0.0, 7.07], [1.13, 10.14, 9.03], [3.37, 12.68, 9.74], [1.13, 10.15, 12.53], [3.38, 12.64, 13.13], [1.13, 12.7, 15.06], [3.37, 0.01, 15.71], [0.93, 5.11, 29.52], [1.36, 0.03, 29.52], [3.17, 3.83, 29.52], [3.6, 1.31, 29.52], [0.7, 1.41, 27.28], [1.59, 3.74, 27.27], [2.95, 15.14, 27.27], [3.84, 5.21, 27.28], [0.77, 5.19, 25.07], [1.51, 15.18, 25.07], [3.02, 3.76, 25.06], [3.76, 1.38, 25.07], [0.8, 1.39, 22.87], [1.48, 3.77, 22.87], [3.03, 15.13, 22.89], [3.75, 5.24, 22.89], [0.73, 5.26, 20.71], [1.55, 15.11, 20.71], [2.87, 3.69, 20.7], [3.91, 1.46, 20.69], [0.94, 1.32, 18.24], [1.34, 3.83, 18.27], [3.18, 0.04, 18.7], [3.6, 5.12, 18.7], [0.93, 12.72, 29.52], [1.36, 7.63, 29.52], [3.17, 11.43, 29.52], [3.6, 8.91, 29.52], [0.7, 9.02, 27.28], [1.59, 11.34, 27.27], [2.95, 7.53, 27.27], [3.84, 12.82, 27.28], [0.77, 12.79, 25.07], [1.51, 7.57, 25.07], [3.02, 11.37, 25.06], [3.76, 8.99, 25.07], [0.77, 9.0, 22.8], [1.52, 11.36, 22.8], [3.01, 7.6, 22.83], [3.77, 12.77, 22.84], [0.65, 12.78, 20.51], [1.64, 7.58, 20.51], [2.9, 11.33, 20.55], [3.89, 9.04, 20.54], [1.02, 8.82, 17.96], [1.24, 11.55, 17.93], [3.25, 7.6, 18.33], [3.52, 12.75, 18.34]], "largest_force_eV_per_A": 0.016}, "run_times": ["structure search with the learned potential PET-MAD and D3 (72 atoms): 110 s on 16 vCPUs (AMD EPYC).", "r²SCAN+rVV10 relaxation of a slab in our DFT code, 2 runs (48 to 72 atoms): 83 to 320 s each on 16 vCPUs (Intel Xeon).", "r²SCAN+rVV10 single point of a slab in our DFT code, 2 runs (48 to 72 atoms): 40 to 173 s each on 16 vCPUs (Intel Xeon).", "r²SCAN+rVV10 relaxation of a slab in our DFT code (24 atoms): 57 s on 16 vCPUs (AMD EPYC).", "r²SCAN+rVV10 single point of a slab in our DFT code (24 atoms): 37 s on 16 vCPUs (AMD EPYC)."]}